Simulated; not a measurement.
{"formula": "FeSb2S4", "space_group": "Pnma", "property": "relaxed structure and ground state", "method": {"name": "r²SCAN+rVV10", "program": "dft", "spin_orbit_shift_from": {"band gap": "r²SCAN+rVV10+SOC", "formation energy": "r²SCAN+rVV10+SOC"}, "in_general": "The crystal is relaxed with density functional theory in a plane-wave PAW code, using r²SCAN+rVV10, with spin. That is r²SCAN, a meta-GGA functional, with the nonlocal rVV10 term for dispersion forces. DFT starts from a learned potential's guess (PET-MAD or PET-OMat) where that lies near the starting structure, and from the starting structure too where the guess goes far. A few collinear magnetic orders are tried wherever a moment survives, and the relaxation keeps the starting symmetry unless such an order lowers it. All this is at 0 K, for perfectly ordered crystals, without zero-point energy, spin–orbit coupling or a Hubbard U."}, "values": {"volume_Å3_per_atom": 21.61, "density_g_per_cm3": 4.69, "formation_energy_eV_per_atom": -0.36, "cohesive_energy_eV_per_atom": 3.62, "band_gap_eV": 0.61, "least_direct_gap_eV": 0.66, "formation_energy_with_spin_orbit_eV_per_atom": -0.354, "band_gap_with_spin_orbit_eV": 0.6, "magnetic_order": "antiferromagnetic", "net_spin_moment_μB_per_formula_unit": 0.0, "largest_atomic_spin_moment_μB": 3.35}, "structure": {"cell": {"a": 11.452, "b": 3.747, "c": 14.103}, "sites": [["Fe", "4c", 0.1828, 0.25, 0.1669], ["Sb", "4c", 0.038, 0.25, 0.614], ["Sb", "4c", 0.3582, 0.25, 0.4355], ["S", "4c", 0.0761, 0.25, 0.3111], ["S", "4c", 0.1989, 0.25, 0.7273], ["S", "4c", 0.272, 0.25, 0.0076], ["S", "4c", 0.4511, 0.25, 0.596]], "relaxed_in": "r²SCAN+rVV10", "starting_structure": "a measured one from the Crystallography Open Database", "before_relaxation": {"space_group": "Pnma", "cell": {"a": 11.401, "b": 3.758, "c": 14.148}, "sites": [["Fe", "4c", 0.1834, 0.25, 0.1652], ["Sb", "4c", 0.0388, 0.25, 0.6145], ["Sb", "4c", 0.3554, 0.25, 0.4371], ["S", "4c", 0.078, 0.25, 0.3158], ["S", "4c", 0.1955, 0.25, 0.7298], ["S", "4c", 0.2764, 0.25, 0.0055], ["S", "4c", 0.4506, 0.25, 0.5954]]}}, "measured": ["Measured at an unlisted temperature: a = 11.401 Å, b = 3.758 Å and c = 14.148 Å (Lemoine et al., Acta Crystallographica C, 1991; COD 9011372). The relaxed volume is 0.2% smaller. In the measured cell, the relaxed fractional coordinates put every atom within 0.07 Å of its measured place."], "notes_on_the_results": {"notes": ["Relaxed FeSb₂S₄: space group Pnma, 28 atoms in the primitive cell, 21.61 Å³ per atom, 4.69 g/cm³", "Neighbours: Fe has 6 S at 2.37 to 2.62 Å [FeS₆ octahedron, uneven bonds, angles 84 to 99°]. Sb1 has 5 S (1 at 2.44, 2 at 2.52 and 2 at 3.24 Å) [SbS₃ trigonal pyramid; 1 more S at 3.50 Å]. Sb2 has 5 S (1 at 2.50, 2 at 2.60 and 2 at 2.91 Å). S1 has 1 Fe at 2.37 Å and 2 Sb at 2.52 Å. S2 has 1 Sb at 2.44 Å and 2 Fe at 2.46 Å. S3 has 1 Fe at 2.47 Å and 4 Sb (2 at 2.60 and 2 at 3.24 Å). S4 has 3 Sb (1 at 2.50 and 2 at 2.91 Å) and 2 Fe at 2.62 Å. The shortest Fe–Fe distance is 3.75 Å, Sb–Sb 3.75 Å and Fe–Sb 3.78 Å.", "The strongest bonds, judged by their lengths, form a three-dimensional network, which would be layers without the Sb–S bonds of 2.91 Å or more.", "Formation energy: −0.360 eV per atom, from ferromagnetic bcc Fe (space group Im-3m), rhombohedral Sb (space group R-3m) and orthorhombic S₈ (space group Fddd).", "Magnetism: antiferromagnetic, with no net moment. Spins are opposed in all of the Fe–Fe pairs at 3.75 Å. The moments within atomic spheres, whose radii are about 0.4 of each atom's shortest bond and so grow with it, are Fe ±3.35, S3 ±0.04 μB.", "This is the lowest state found from 11 collinear starts. On the structure relaxed from parallel spins, rougher runs with fewer k-points give the states these energies in meV per Fe, by the share of Fe–Fe pairs that are opposed: this order (all at 3.74 Å, all at 6.22 Å and half at 6.51 Å), −32; all at 3.74 Å, half at 6.22 Å and half at 6.51 Å, −30; all at 3.74 Å, none at 6.22 Å and half at 6.51 Å, −29; none at 3.74 Å, half at 6.22 Å and all at 6.51 Å, −19.4; parallel, 0. With each relaxed and with the full k-points, this state lies 36 meV per Fe below parallel spins. The list leaves out further states, from −19.0 up.", "Band gap (r²SCAN+rVV10): 0.61 eV, indirect. The least direct gap is 0.66 eV. That is in the zone of the magnetic cell, which is twice as large as the crystal's primitive cell and folds its bands.", "Band gap in r²SCAN+rVV10, with spin–orbit coupling: 0.60 eV, against 0.61 eV without it.", "Spin moments in μB with the coupling (and without it, on the same k-mesh), given without their signs, and started from the ground state's own along c: Fe 3.35 (3.35). Orbital moments aren't counted.", "In r²SCAN+rVV10 the coupling raises the formation energy by 0.006 eV per atom, to −0.354."]}, "run_times": {"this_calculation": ["The learned potential PET-OMat, first guess at the structure, which DFT may not use (28 atoms): 8 s on 4 vCPUs (Intel Xeon).", "r²SCAN+rVV10 single point, 14 runs (spin-polarised): from 10 s (28 atoms, 24 k-points, light settings) to 22 s (28 atoms, 64 k-points) on 16 vCPUs (AMD EPYC), summing to 3.5 min.", "r²SCAN+rVV10 single point (28 atoms, 24 k-points, light settings): 13 s on 4 vCPUs (AMD EPYC).", "r²SCAN+rVV10 relaxation, 4 runs (spin-polarised): from 21 s (28 atoms, 72 k-points, 2 steps) to 78 s (56 atoms, 16 k-points, 8 steps) on 16 vCPUs, summing to 3.7 min.", "r²SCAN+rVV10 single point with band energies, 3 runs (56 atoms, 36 k-points, spin-polarised): from 81 s (bands at 28 k-points) to 4.8 min (bands at 15 k-points) on 16 vCPUs, summing to 8.8 min.", "r²SCAN+rVV10+SOC single point with band energies (56 atoms, 12 k-points, bands at 13 k-points): 29 min on 16 vCPUs (AMD EPYC).", "Together these used 12 vCPU-hours."]}}